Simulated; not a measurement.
{"formula": "Li2InSbI6", "space_group": "R-3", "property": "Mössbauer parameters", "of": {"nucleus": "121Sb"}, "method": {"name": "r²SCAN+rVV10", "program": "dft", "known_error": "In our tests its isomer shifts missed 16 measured ones by 0.5 mm/s on average, and its quadrupole couplings missed 83 measured ones of various elements, three of them Sb's, by 10% in the median."}, "notes": ["The parameters are for atoms at rest. Velocities are for the γ ray of 37.13 keV. The coupling is eQVzz, for the ground level's tabulated quadrupole moment Q of −543 mb (Stone, IAEA, INDC(NDS)-0833, 2021).", "The isomer shift is against InSb, from the density at the nucleus by a straight line that is fitted to the measured shifts of 16 sites. In our tests that line put InSb itself at +0.47 mm/s, and not at zero. How well it ranks similar crystals hasn't been tested.", "Spin–orbit coupling is left out, which can move the gradients at and beside In, Sb and I. In our tests it moved some heavy elements' by next to nothing, and Bi's in Bi₂Se₃ by over half.", "The remaining notes are on the crystal's structure and ground state.", "The gap of a halide in r²SCAN+rVV10 is typically 25 to 35% too narrow, by our tests.", "With spin–orbit coupling a gap in r²SCAN+rVV10 is usually too narrow, so it needn't be nearer the real one than the gap without."], "values": {"sites": {"Sb": {"isomer_shift_mm_per_s": -8.37, "quadrupole_coupling_mm_per_s": -0.46, "Vzz_1e21_V_per_m2": 1.05, "asymmetry": 0, "Vzz_axis": "along c"}}}, "structure": {"cell": {"a": 7.441, "c": 23.564}, "sites": [["Li", "6c", 0, 0, 0.1673], ["In", "3a", 0, 0, 0], ["Sb", "3b", 0, 0, 0.5], ["I", "18f", -0.0043, 0.3238, 0.7602]], "relaxed_in": "r²SCAN+rVV10", "starting_structure": "a calculated one from the Alexandria database"}, "ground_state": {"method": "r²SCAN+rVV10", "program": "dft", "energy_above_hull_meV_per_atom": 72, "magnetic_order": "none"}, "notes_on_the_results": {"notes": ["By Löwdin's projections, Sb's valence shell holds 1.97 s and 2.43 p electrons, of which the p orbital along the axis of Vzz holds 0.80 electrons, and the two across it 0.82 each on average. These counts move charge from anions to cations, so they compare only between sites with like neighbours, and to about 0.03 electron. In our tests an imbalance of under 0.2 electron followed the gradient poorly. In a few test crystals an s electron was worth about −19 mm/s of shift, and a p electron +1."]}, "run_times": {"this_property": ["r²SCAN+rVV10 single point with electric field gradients (10 atoms, 100 k-points): 14 s on 4 vCPUs (AMD EPYC).", "r²SCAN+rVV10 single point (10 atoms, 100 k-points): 17 s on 4 vCPUs (AMD EPYC).", "Together these used 2.1 vCPU-minutes."]}}